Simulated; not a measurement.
{"formula": "AuCrTe2", "space_group": "R-3m", "property": "magnetocrystalline anisotropy and orbital moments", "method": {"name": "r²SCAN with spin–orbit coupling, in the projected form, by second variation", "program": "dft", "known_error": "On insulators with first-row d³ or high-spin d⁵ ions in our tests, it missed the measured anisotropy by up to 0.35 meV per magnetic atom. On eight of those in the DFT code, second variation missed by up to 0.13 meV, which was half of that crystal's measured value, and gave the wrong sign for one with a tiny anisotropy. r²SCAN has no unique form for spins that can tilt. On 60 random magnets with small cells, in the DFT code but with older PAW data and coarser k-meshes, the spin–orbit part in its multicollinear form, which we trust less, differed from the projected form's by a median of 21%, and had the other sign for 6. In the projected form, second variation came within 10% of self-consistent runs for 56 of the 58 of those that had both."}, "notes": ["These values belong to the calculated collinear order, which may well not be the real one, and another order would have others.", "With so heavy an element, second variation can be a third off a self-consistent result.", "None of the insulators with first-row d³ or high-spin d⁵ ions that we set against measurement had a measured anisotropy over 0.3 meV per magnetic atom. Where the calculated one was larger, PBE and r²SCAN have differed by as much as a factor of two or three.", "The anisotropy is for 0 K, and includes the dipolar energy. We haven't tested the orbital moments against measurements.", "The remaining notes are on the crystal's structure and ground state.", "r²SCAN+rVV10 can choose the wrong magnetic order, or give one to a crystal that really has none."], "caution": "The crystal's structure or ground state is in some doubt; see the notes after the results.", "values": {"anisotropy_constant_MJ_per_m3": 0.64, "anisotropy_energy_meV_per_magnetic_atom": 0.45, "easy_axis": "c", "direction_is_clear_of_the_known_error": true, "orbital_moments_μB": {"spins along c": {"Cr": 0.053, "Te": 0.025}, "spins along a": {"Cr": 0.001, "Te": 0.008}}}, "structure": {"cell": {"a": 4.002, "c": 24.02}, "sites": [["Au", "3a", 0, 0, 0], ["Cr", "3b", 0, 0, 0.5], ["Te", "6c", 0, 0, 0.1069]], "relaxed_in": "r²SCAN+rVV10", "starting_structure": "a calculated one from the Alexandria database"}, "ground_state": {"method": "r²SCAN+rVV10", "program": "dft", "energy_above_hull_meV_per_atom": 83, "magnetic_order": "antiferromagnetic", "kind_of_order_is_decided_in_this_method": false}, "notes_on_the_results": {"notes": ["In the calculated order, spins are parallel out to 8.00 Å, and opposed in all of the Cr–Cr pairs at 8.33 Å and in all at 9.24 Å. The real crystal's pattern can be another.", "Spin–orbit coupling is added to the collinear state by second variation. In r²SCAN the spin moments within atomic spheres are Cr ±3.07, Te ±0.10 μB. Without spin–orbit coupling, and on a rough k-mesh, the gap is about 0.2 eV.", "The easy axis is c. Spins at right angles to it, along a, cost 0.45 meV per magnetic atom more, so K = 0.64 MJ/m³, to within about 0.03 from the k-points and their smearing.", "In meV per magnetic atom, the energy along a less that along c is made of +0.51 from spin–orbit coupling in second variation and −0.07 from the dipolar fields between the atoms (without a sample's shape). Half the change in each element's spin–orbit energy is Au −0.01, Cr −0.35, Te +0.88. That splits what two elements cause together equally between them, and would add up to the first part if second order were exact.", "Orbital moments are means over a site's atoms, projected on orthogonalised (Löwdin) atomic orbitals, in second variation, and positive where parallel to the atom's spin.", "The dipolar part is summed over the spin density of the run without spin–orbit coupling. It leaves out each atom's field on itself, taking an atom to be all the points that lie nearest to it.", "In its projected form, r²SCAN sees the spin density only along the direction that is being tested, so a tilt of the spins away from that direction has no exchange field.", "The finest k-mesh has 1,568 points, with a smearing of 0.1 eV. The directions are compared by their free energies at that smearing. The PAW data and the cutoff, of 528 eV, are the defaults of the DFT code.", "The remaining notes are on the crystal's structure and ground state.", "The magnetic order is undecided, since the lowest states are too close to rank with confidence.", "Calculated moments can open a gap as narrow as this crystal's in one that is really a metal, as r²SCAN's do in TaSe₂, though a real gap may also be wider."]}, "run_times": {"this_property": ["r²SCAN single point (8 atoms, 196 k-points, spin-polarised): 21 s on 4 vCPUs (Intel Xeon).", "NumPy and SciPy, dipolar sum over the spin density: 5 s on 4 vCPUs (Intel Xeon).", "r²SCAN single point with force-theorem magnetic anisotropy, continued from the converged state, 2 runs (8 atoms, 196 k-points, spin-polarised): 46 s and 2.1 min (1,568-point k-mesh for the non-self-consistent bands) on 4 vCPUs (Intel Xeon).", "Together these used 13 vCPU-minutes."]}}